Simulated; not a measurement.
{"formula": "BaCuV2O7", "space_group": "Pnma", "property": "Bader charges", "method": {"name": "r²SCAN+U (U = 3 eV on Cu and 1 eV on V), with Bader's analysis of the density", "program": "our DFT code", "known_error": "In our tests on over 100 crystals, our DFT code's and VASP's mean charges of an element differed by 0.01 e in the median, and by about 0.3 e at most, in perchlorates, where our DFT code's match a calculation with all the electrons."}, "notes": ["Sites are numbered by element in the order of the structure's list, and are given only where an element's atoms differ by 0.05 e or more.", "A Bader charge is not an oxidation state: in a salt it's usually smaller, and in an alloy it also counts how the atoms share the space.", "Our own script averages the atoms' charges, and gives any maximum of the density on a bond between two like atoms of a non-metal or metalloid to those atoms.", "The remaining notes are on the crystal's structure and ground state.", "In our tests on ten oxides and oxychlorides of divalent Cu, the gap in r²SCAN with a U missed measured ones by 0.4 eV on average, and was from 1.0 too narrow to 0.4 too wide.", "r²SCAN+U can choose the wrong magnetic order, or give one to a crystal that really has none."], "caution": "The crystal's structure or ground state is in some doubt; see the notes after the results.", "values": {"mean_charges_e": {"Ba": 1.66, "Cu": 1.31, "V": 2.27, "O": -1.07}, "charges_of_unlike_sites_e": {"O1": -0.98, "O2": -1.19, "O3": -0.92, "O4": -1.1, "O5": -1.12}, "mean_basin_volumes_Å3": {"Ba": 22.9, "Cu": 10.2, "V": 7.6, "O": 15.3}}, "structure": {"cell": {"a": 15.082, "b": 5.509, "c": 7.491}, "sites": [["Ba", "4c", 0.2007, 0.25, 0.117], ["Cu", "4c", 0.1326, 0.25, 0.6142], ["V", "4c", 0.3936, 0.25, 0.8569], ["V", "4c", 0.4097, 0.25, 0.3867], ["O", "4c", 0.0173, 0.25, 0.1389], ["O", "4c", 0.3739, 0.25, 0.6189], ["O", "4c", 0.4958, 0.25, 0.92], ["O", "8d", 0.1419, 0.5002, 0.7985], ["O", "8d", 0.1628, 0.5003, 0.4366]], "relaxed_in": "r²SCAN+U (U = 3 eV on Cu and 1 eV on V)", "starting_structure": "a measured one from the Crystallography Open Database"}, "ground_state": {"method": "r²SCAN+U", "program": "our DFT code", "energy_above_hull_meV_per_atom": 0, "magnetic_order": "ferromagnetic", "kind_of_order_is_decided_in_this_method": false}, "notes_on_the_results": {"notes": ["The remaining notes are on the crystal's structure and ground state.", "The magnetic order is undecided, since the lowest states are too close to rank with confidence."]}, "run_times": {"this_property": ["Our DFT code, r²SCAN+U single point with Bader charges (44 atoms, 64 k-points, spin-polarised): 98 s on 16 vCPUs (AMD EPYC)."]}}